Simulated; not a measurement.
{"formula": "Ag3Mg2F7", "space_group": "I4/mmm", "property": "elastic stiffness", "method": {"name": "r²SCAN, from the stresses under strains of about 1% with the atoms relaxed, at 0 K", "program": "dft", "known_error": "In our tests of r²SCAN on semiconductors and insulators without moments, the bulk modulus was typically 6% from the measured one (167 crystals), and the shear modulus 4%, mostly too high (57)."}, "notes": ["The constants are the independent ones, in Voigt's notation, with x along a and y in the plane of a and b.", "The first three moduli are a polycrystal's, as Hill's means of Reuss's and Voigt's bounds, and they give the sound speeds and the Debye temperature. The hydrostatic bulk modulus is a single crystal's, in the limit of zero pressure. The minimum conductivity is Cahill's estimate of what vibrations alone would carry in the same solid fully disordered, at high temperature, and isn't the crystal's.", "An elastically stable crystal can still have unstable vibrations.", "The remaining notes are on the crystal's structure and ground state.", "r²SCAN puts Cu's and Ag's filled d levels too high, so such a compound's gap is typically 1 to 2 eV too narrow, and can close."], "caution": "Some of these results are doubtful; see the notes after them.", "structure": {"cell": {"a": 3.895, "c": 20.02}, "sites": [["Ag", "2a", 0, 0, 0], ["Ag", "4e", 0, 0, 0.189], ["Mg", "4e", 0, 0, 0.4015], ["F", "2b", 0, 0, 0.5], ["F", "4e", 0, 0, 0.3032], ["F", "8g", 0, 0.5, 0.097]], "relaxed_in": "r²SCAN", "starting_structure": "a calculated one from the Alexandria database"}, "values": {"bulk_modulus_GPa": 84.8, "shear_modulus_GPa": 17.6, "young_modulus_GPa": 49.4, "poisson_ratio": 0.4, "elastically_stable": true, "elastic_constants_GPa": {"C11": 144, "C12": 48.3, "C13": 59.0, "C33": 144, "C44": 4.5, "C66": 30.9}, "density_g_per_cm3": 5.52, "hydrostatic_bulk_modulus_GPa": 84.7, "bulk_modulus_bounds_GPa": [84.7, 84.9], "shear_modulus_bounds_GPa": [9.6, 25.6], "universal_anisotropy_index": 8.4, "bulk_over_shear_modulus": 4.81, "young_moduli_along_x_y_z_GPa": [114, 114, 108], "linear_compressibilities_along_x_y_z_per_TPa": [4.12, 4.12, 3.56], "longitudinal_sound_speed_km_per_s": 4.43, "transverse_sound_speed_km_per_s": 1.79, "mean_sound_speed_km_per_s": 2.02, "debye_temperature_K": 258, "minimum_lattice_thermal_conductivity_W_per_m_K": 0.82}, "ground_state": {"method": "r²SCAN", "program": "dft", "energy_above_hull_meV_per_atom": 28, "magnetic_order": "none"}, "notes_on_the_results": {"notes": ["The crystal is so anisotropic that its polycrystal's shear modulus, and what follows from that, is only a rough guide."]}, "run_times": {"this_property": ["r²SCAN relaxation in a fixed cell for the elastic constants, 2 runs (12 atoms, 128 k-points): 13 s (6 steps) and 13 s (5 steps) on 16 vCPUs (AMD EPYC).", "r²SCAN relaxation in a fixed cell for the elastic constants, 3 runs (12 atoms, 128 k-points): from 8 s (1 step) to 17 s (4 steps) on 4 vCPUs (AMD EPYC), summing to 41 s.", "Together these used 9.7 vCPU-minutes."]}}